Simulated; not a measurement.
{"formula": "Mn5Cr3O16", "space_group": "Cm", "property": "a calculation that gave no result", "of": {"calculation": "magnetocrystalline anisotropy", "settings": {"functional": "r2SCAN", "self-consistent": false}}, "method": {"name": "magnetocrystalline anisotropy, for the crystal as relaxed in r²SCAN+U (U = 1.7 eV on Mn and 1 eV on Cr)", "program": "dft"}, "notes": ["The remaining notes are on the crystal's structure and ground state.", "In our tests on oxides, the gap in r²SCAN with a U missed measured ones by 0.5 eV on average, and was about as often too wide as too narrow.", "r²SCAN+U can choose the wrong magnetic order, or give one to a crystal that really has none."], "structure": {"cell": {"a": 9.899, "b": 5.695, "c": 8.702, "beta": 90.4}, "sites": [["Mn", "2a", 0, 0, 0], ["Mn", "2a", 0.1604, 0, 0.7328], ["Mn", "2a", 0.495, 0, 0.234], ["Mn", "4b", 0.4147, 0.2484, 0.5029], ["Cr", "2a", 0.6662, 0, 0.5142], ["Cr", "4b", 0.2488, 0.2523, 0.0115], ["O", "2a", 0.1584, 0, 0.1181], ["O", "2a", 0.3022, 0, 0.8763], ["O", "2a", 0.3499, 0, 0.3728], ["O", "2a", 0.4919, 0, 0.6159], ["O", "2a", 0.6554, 0, 0.1055], ["O", "2a", 0.8322, 0, 0.397], ["O", "2a", 0.8326, 0, 0.8969], ["O", "2a", 0.9952, 0, 0.6141], ["O", "4b", 0.0674, 0.2839, 0.3747], ["O", "4b", 0.0898, 0.2172, 0.8726], ["O", "4b", 0.2428, 0.2478, 0.6098], ["O", "4b", 0.4118, 0.2447, 0.1104]], "relaxed_in": "r²SCAN+U (U = 1.7 eV on Mn and 1 eV on Cr)", "starting_structure": "a calculated one from the Materials Project"}, "ground_state": {"method": "r²SCAN+U", "program": "dft", "energy_above_hull_meV_per_atom": 77, "magnetic_order": "ferromagnetic"}, "notes_on_the_results": {"notes": ["The anisotropy is not settled, since the spins' response to spin–orbit coupling comes out unstable. An unstable response may be the method's fault, or the calculated collinear order may be no minimum."]}, "run_times": {"this_calculation": ["r²SCAN single point with force-theorem magnetic anisotropy, stopped by an error, 3 runs (24 atoms, 64 k-points, spin-polarised): 85 s to 2.8 min each on 16 vCPUs (AMD EPYC), summing to 6.2 min."]}}